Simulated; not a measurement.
{"series": "Ions by the loss of OH from MoClₙ(OH), in the gas", "what_changes": "the number of Cl ligands, n", "about": "These values are gathered from the members' own records, and the series may have further members that aren't given here. A pair of members is compared in the methods that have both. The methods disagree on it if two put it in opposite orders, each by more than any stated margin, and it's otherwise too close to tell if one is within that margin. Signs are counted likewise. A percentage is null where the mean size is within the margin. Agreement between methods doesn't show that they're right.", "quantities": [{"quantity": "the threshold at 0 K of dissociative attachment, with the electron on what is lost, in eV", "methods_and_checks": ["A threshold is the least energy that an electron has to bring for the parts at rest, with no barrier or resonance calculated, and a negative one means that the step gives out energy. Single points in PySCF, in a triple-zeta basis with diffuse functions (quadruple zeta for CCSD(T)), on ωB97X-D3(BJ) structures, with a shared spin–orbit shift and, unless the value is vertical, zero-point energy. A member may never have been made. Each ion has the lowest form that any start reached. Other isomers weren't searched for, and may lie lower. Thresholds of attachment aren't checked against measurements."], "members": [{"member": "e⁻ + Mo(OH) → Mo + OH⁻", "ωB97M-V": 1.91, "PBE0-D3(BJ)": 1.89, "r²SCAN-D4": 1.93, "B2GP-PLYP-D3(BJ)": 1.91, "CCSD(T)": 1.8}, {"member": "e⁻ + MoCl(OH) → MoCl + OH⁻", "ωB97M-V": 2.33, "PBE0-D3(BJ)": 2.35, "r²SCAN-D4": 2.39, "B2GP-PLYP-D3(BJ)": 2.35, "CCSD(T)": 2.31}, {"member": "e⁻ + MoCl2(OH) → MoCl2 + OH⁻", "ωB97M-V": 2.55, "PBE0-D3(BJ)": 2.61, "r²SCAN-D4": 2.66, "B2GP-PLYP-D3(BJ)": 2.58, "CCSD(T)": 2.52}, {"member": "e⁻ + MoCl4(OH) → MoCl4 + OH⁻", "ωB97M-V": 0.69, "PBE0-D3(BJ)": 0.85, "r²SCAN-D4": 1.04, "B2GP-PLYP-D3(BJ)": 0.88, "CCSD(T)": 0.79}, {"member": "e⁻ + MoCl5(OH) → MoCl5 + OH⁻", "ωB97M-V": -0.01, "PBE0-D3(BJ)": 0.28, "r²SCAN-D4": 0.61, "B2GP-PLYP-D3(BJ)": 0.44, "CCSD(T)": 0.25}], "agreement": {"margin": 0.05, "all methods": {"on_each_member's_sign": {"agree": 4, "disagree": 0, "too_close_to_tell": 1}, "on_each_pair's_order": {"agree": 10, "disagree": 0}}, "PBE0-D3(BJ) against ωB97M-V": {"on_each_member's_sign": {"agree": 4, "disagree": 0, "too_close_to_tell": 1}, "on_each_pair's_order": {"agree": 10, "disagree": 0}, "mean_difference": 0.102, "mean_absolute_difference_as_percent_of_the_mean_size": 7.3, "mean_absolute_difference_in_changes_between_members_as_percent_of_their_mean_size": 11.2}, "r²SCAN-D4 against ωB97M-V": {"on_each_member's_sign": {"agree": 4, "disagree": 0, "too_close_to_tell": 1}, "on_each_pair's_order": {"agree": 10, "disagree": 0}, "mean_difference": 0.232, "mean_absolute_difference_as_percent_of_the_mean_size": 15.5, "mean_absolute_difference_in_changes_between_members_as_percent_of_their_mean_size": 22.0}, "B2GP-PLYP-D3(BJ) against ωB97M-V": {"on_each_member's_sign": {"agree": 4, "disagree": 0, "too_close_to_tell": 1}, "on_each_pair's_order": {"agree": 10, "disagree": 0}, "mean_difference": 0.138, "mean_absolute_difference_as_percent_of_the_mean_size": 9.2, "mean_absolute_difference_in_changes_between_members_as_percent_of_their_mean_size": 15.8}, "CCSD(T) against ωB97M-V": {"on_each_member's_sign": {"agree": 4, "disagree": 0, "too_close_to_tell": 1}, "on_each_pair's_order": {"agree": 10, "disagree": 0}, "mean_difference": 0.04, "mean_absolute_difference_as_percent_of_the_mean_size": 6.9, "mean_absolute_difference_in_changes_between_members_as_percent_of_their_mean_size": 12.9}}}, {"quantity": "the threshold at 0 K of dissociative ionisation, in eV", "methods_and_checks": ["A threshold is the least energy that an electron has to bring for the parts at rest, with no barrier or resonance calculated, and a negative one means that the step gives out energy. Single points in PySCF, in a triple-zeta basis with diffuse functions (quadruple zeta for CCSD(T)), on ωB97X-D3(BJ) structures, with a shared spin–orbit shift and, unless the value is vertical, zero-point energy. A member may never have been made. Each ion has the lowest form that any start reached. Other isomers weren't searched for, and may lie lower. The check that follows covers only the members that are marked as within it. On 16 measured thresholds of dissociative ionisation (of halomethanes, three hydrides and three carbonyls), ωB97M-V is off by a mean of 0.25 eV (2.1%), which passes the limit of 3% that was set beforehand, as do its trends."], "members": [{"member": "e⁻ + Mo(OH) → Mo⁺ + OH + 2 e⁻", "ωB97M-V": 10.53, "PBE0-D3(BJ)": 10.67, "r²SCAN-D4": 11.01, "B2GP-PLYP-D3(BJ)": 10.62, "CCSD(T)": 10.66}, {"member": "e⁻ + MoCl(OH) → MoCl⁺ + OH + 2 e⁻", "ωB97M-V": 12.02, "PBE0-D3(BJ)": 12.07, "r²SCAN-D4": 12.31, "B2GP-PLYP-D3(BJ)": 12.12, "CCSD(T)": 12.23}, {"member": "e⁻ + MoCl2(OH) → MoCl2⁺ + OH + 2 e⁻", "ωB97M-V": 12.94, "PBE0-D3(BJ)": 12.82, "r²SCAN-D4": 12.79, "B2GP-PLYP-D3(BJ)": 12.87, "CCSD(T)": 12.92}, {"member": "e⁻ + MoCl4(OH) → MoCl4⁺ + OH + 2 e⁻", "ωB97M-V": 11.36, "PBE0-D3(BJ)": 11.23, "r²SCAN-D4": 11.27, "B2GP-PLYP-D3(BJ)": 11.22, "CCSD(T)": 11.36}, {"member": "e⁻ + MoCl5(OH) → MoCl5⁺ + OH + 2 e⁻", "ωB97M-V": 11.16, "PBE0-D3(BJ)": 11.03, "r²SCAN-D4": 11.11, "B2GP-PLYP-D3(BJ)": 11.06, "CCSD(T)": 11.2}], "agreement": {"margin": 0.05, "all methods": {"on_each_member's_sign": {"agree": 5, "disagree": 0}, "on_each_pair's_order": {"agree": 10, "disagree": 0}}, "PBE0-D3(BJ) against ωB97M-V": {"on_each_member's_sign": {"agree": 5, "disagree": 0}, "on_each_pair's_order": {"agree": 10, "disagree": 0}, "mean_difference": -0.038, "mean_absolute_difference_as_percent_of_the_mean_size": 1.0, "mean_absolute_difference_in_changes_between_members_as_percent_of_their_mean_size": 12.7}, "r²SCAN-D4 against ωB97M-V": {"on_each_member's_sign": {"agree": 5, "disagree": 0}, "on_each_pair's_order": {"agree": 10, "disagree": 0}, "mean_difference": 0.096, "mean_absolute_difference_as_percent_of_the_mean_size": 1.8, "mean_absolute_difference_in_changes_between_members_as_percent_of_their_mean_size": 28.9}, "B2GP-PLYP-D3(BJ) against ωB97M-V": {"on_each_member's_sign": {"agree": 5, "disagree": 0}, "on_each_pair's_order": {"agree": 10, "disagree": 0}, "mean_difference": -0.024, "mean_absolute_difference_as_percent_of_the_mean_size": 0.9, "mean_absolute_difference_in_changes_between_members_as_percent_of_their_mean_size": 11.8}, "CCSD(T) against ωB97M-V": {"on_each_member's_sign": {"agree": 5, "disagree": 0}, "on_each_pair's_order": {"agree": 10, "disagree": 0}, "mean_difference": 0.072, "mean_absolute_difference_as_percent_of_the_mean_size": 0.7, "mean_absolute_difference_in_changes_between_members_as_percent_of_their_mean_size": 10.4}}}, {"quantity": "the threshold at 0 K of dissociative attachment, with the electron on what remains, in eV", "methods_and_checks": ["A threshold is the least energy that an electron has to bring for the parts at rest, with no barrier or resonance calculated, and a negative one means that the step gives out energy. Single points in PySCF, in a triple-zeta basis with diffuse functions (quadruple zeta for CCSD(T)), on ωB97X-D3(BJ) structures, with a shared spin–orbit shift and, unless the value is vertical, zero-point energy. A member may never have been made. Each ion has the lowest form that any start reached. Other isomers weren't searched for, and may lie lower. Thresholds of attachment aren't checked against measurements."], "members": [{"member": "e⁻ + Mo(OH) → Mo⁻ + OH", "ωB97M-V": 3.0, "PBE0-D3(BJ)": 3.12, "r²SCAN-D4": 3.21, "B2GP-PLYP-D3(BJ)": 3.08, "CCSD(T)": 2.88}, {"member": "e⁻ + MoCl(OH) → MoCl⁻ + OH", "note": "The quintet of MoCl⁻ lies too close to its septet to be sure of its spin.", "ωB97M-V": 2.91, "PBE0-D3(BJ)": 2.79, "r²SCAN-D4": 2.83, "B2GP-PLYP-D3(BJ)": 3.01, "CCSD(T)": 2.86}, {"member": "e⁻ + MoCl2(OH) → MoCl2⁻ + OH", "ωB97M-V": 1.9, "PBE0-D3(BJ)": 1.8, "r²SCAN-D4": 1.93, "B2GP-PLYP-D3(BJ)": 1.95, "CCSD(T)": 1.85}, {"member": "e⁻ + MoCl4(OH) → MoCl4⁻ + OH", "note": "CCSD(T) is unsure, since its triples move it by 0.81 eV for this value.", "ωB97M-V": -0.53, "PBE0-D3(BJ)": -0.26, "r²SCAN-D4": 0.15, "B2GP-PLYP-D3(BJ)": -0.05, "CCSD(T)": -0.26}, {"member": "e⁻ + MoCl5(OH) → MoCl5⁻ + OH", "note": "ωB97M-V is 0.54 eV from CCSD(T) for this value, so the main value is unsure. CCSD(T) is unsure, since its triples move it by 1.15 eV for this value.", "ωB97M-V": -2.7, "PBE0-D3(BJ)": -2.24, "r²SCAN-D4": -1.66, "B2GP-PLYP-D3(BJ)": -1.8, "CCSD(T)": -2.16}], "agreement": {"margin": 0.05, "all methods": {"on_each_member's_sign": {"agree": 4, "disagree": 1}, "on_each_pair's_order": {"agree": 9, "disagree": 0, "too_close_to_tell": 1}}, "PBE0-D3(BJ) against ωB97M-V": {"on_each_member's_sign": {"agree": 5, "disagree": 0}, "on_each_pair's_order": {"agree": 10, "disagree": 0}, "mean_difference": 0.126, "mean_absolute_difference_as_percent_of_the_mean_size": 9.7, "mean_absolute_difference_in_changes_between_members_as_percent_of_their_mean_size": 10.3}, "r²SCAN-D4 against ωB97M-V": {"on_each_member's_sign": {"agree": 4, "disagree": 1}, "on_each_pair's_order": {"agree": 10, "disagree": 0}, "mean_difference": 0.376, "mean_absolute_difference_as_percent_of_the_mean_size": 18.5, "mean_absolute_difference_in_changes_between_members_as_percent_of_their_mean_size": 19.5}, "B2GP-PLYP-D3(BJ) against ωB97M-V": {"on_each_member's_sign": {"agree": 4, "disagree": 0, "too_close_to_tell": 1}, "on_each_pair's_order": {"agree": 10, "disagree": 0}, "mean_difference": 0.322, "mean_absolute_difference_as_percent_of_the_mean_size": 14.6, "mean_absolute_difference_in_changes_between_members_as_percent_of_their_mean_size": 14.2}, "CCSD(T) against ωB97M-V": {"on_each_member's_sign": {"agree": 5, "disagree": 0}, "on_each_pair's_order": {"agree": 9, "disagree": 0, "too_close_to_tell": 1}, "mean_difference": 0.118, "mean_absolute_difference_as_percent_of_the_mean_size": 9.3, "mean_absolute_difference_in_changes_between_members_as_percent_of_their_mean_size": 11.1}}}]}